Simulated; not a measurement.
{"formula": "Hf4In2CP", "space_group": "P-3m1", "property": "plasma frequency and Fermi velocity", "method": {"name": "r²SCAN", "program": "The DFT code and BoltzTraP2 26.3.1", "known_error": "In our tests on 28 metals, its plasma frequencies missed the measured ones by 13% in the median and were mostly too high, most of all in the magnets Fe and FeSn, at 1.7 and 2.6 times the measured."}, "notes": ["BoltzTraP2 interpolated the bands from 1057 irreducible k-points. The sums over the Fermi surface are at 300 K, without spin–orbit coupling. The plasma frequency is Drude's, unscreened. All electrons are taken to have one mean free path λ, which isn't calculated. Correlations that make electrons heavier are left out."], "values": {"plasma_frequency_eV": 3.33, "rms_fermi_velocity_1e5_m_per_s": 4.46, "resistivity_times_mean_free_path_1e-16_ohm_m2": 22.8, "lowest_plasma_frequency_eV": 2.38, "highest_plasma_frequency_eV": 3.72, "resistivity_times_mean_free_path_along_best_axis_1e-16_ohm_m2": 18.8, "resistivity_times_mean_free_path_along_worst_axis_1e-16_ohm_m2": 39.9}, "structure": {"cell": {"a": 3.406, "c": 15.145}, "sites": [["Hf", "2d", "1/3", "2/3", 0.0795], ["Hf", "2d", "1/3", "2/3", 0.3997], ["In", "2d", "1/3", "2/3", 0.7601], ["C", "1a", 0, 0, 0], ["P", "1b", 0, 0, 0.5]], "relaxed_in": "r²SCAN", "starting_structure": "a calculated one from the Open Quantum Materials Database"}, "ground_state": {"method": "r²SCAN", "program": "dft", "energy_above_hull_meV_per_atom": 50, "magnetic_order": "none"}, "notes_on_the_results": {"notes": ["The plasma frequency is 3.72 eV in the ab plane and 2.38 along c, with a root mean square of 3.33. On their own k-mesh, these sums have 0.40 states per eV and atom at the Fermi level.", "The resistivity times λ is 18.8 × 10⁻¹⁶ Ω m² in the ab plane and 39.9 along c, with a harmonic mean of 22.8."]}, "run_times": {"this_property": ["r²SCAN single point with band energies (8 atoms, 288 k-points, bands at 62 k-points): 22 s on 4 vCPUs (AMD EPYC).", "r²SCAN single point with band energies, 6 runs (8 atoms, 288 k-points): from 11 s (bands at 180 k-points) to 19 s (bands at 320 k-points) on 16 vCPUs (AMD EPYC), summing to 94 s.", "BoltzTraP2, band interpolation and Boltzmann transport, 4 runs (8 atoms, 5 bands): from 4 s (180 irreducible k-points) to 9 s (1,057 irreducible k-points) on 4 vCPUs (AMD EPYC), summing to 24 s.", "Together these used 28 vCPU-minutes."]}}